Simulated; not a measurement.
{"formula": "BiCu3S3", "space_group": "P2_12_12_1", "property": "the optical frequencies, with the atoms that move in each", "method": {"name": "lattice dynamics at Γ, starting from the crystal as relaxed in vdW-DF2", "program": "VASP 6.6.1", "run_in": "vdW-DF2", "as_run": ["VASP calculated the vibrations at Γ from displacements in vdW-DF2, for the relaxed crystal."], "in_general": "The harmonic frequencies at the zone centre of the primitive cell are calculated in the ground state's own method and magnetic order, for a metal or an insulator. They leave out the longitudinal shift, anharmonicity and the rest of the zone, so they can't show that a crystal is stable. Against 15 or more crystals' measurements, r²SCAN's and HSE06's highest frequency was typically 2 or 3% off, more if soft. Our DFT code gives the force constants, or VASP the forces on displaced atoms, from which our own scripts take them. The scripts impose the crystal's symmetry and the acoustic sum rule, and find the modes."}, "notes": ["VASP calculated the vibrations at Γ from displacements in vdW-DF2, for the relaxed crystal."], "values": {"lowest_optical_vibration_at_Γ_in_cm⁻¹": 30, "highest_vibration_at_Γ_without_the_longitudinal_shift_in_cm⁻¹": 347}, "structure": {"cell": {"a": 7.274, "b": 8.509, "c": 10.395}, "sites": [["Bi", "4a", 0.1482, 0.2198, 0.2906], ["Cu", "4a", 0.0209, 0.5638, 0.5373], ["Cu", "4a", 0.1402, 0.1022, 0.6659], ["Cu", "4a", 0.1759, 0.3282, 0.9051], ["S", "4a", 0.0402, 0.8017, 0.4231], ["S", "4a", 0.1113, 0.8396, 0.0534], ["S", "4a", 0.125, 0.5282, 0.7501]], "relaxed_in": "vdW-DF2", "starting_structure": "a measured one from the Crystallography Open Database"}, "notes_on_the_results": {"notes": ["Optical vibrations at Γ in cm⁻¹, each with the element that has the largest share of its kinetic energy: 30 (49% Bi), 32 (42% Cu), 33 (48% Bi), 39 (60% Cu), 39 (69% Bi), 43 (71% Bi), 43 (52% Bi), 44 (67% Bi), 47 (47% Bi), 48 (68% Cu), 50 (75% Cu), 50 (57% Cu), 52 (48% Cu), 54 (69% Cu), 57 (60% Cu), 58 (64% Cu), 58 (54% Cu), 63 (89% Cu), 64 (77% Cu), 68 (78% Cu), 68 (72% Cu), 70 (94% Cu), 71 (71% Cu), 74 (53% Cu), 76 (89% Cu), 77 (80% Cu), 77 (58% Cu), 79 (79% Cu), 80 (82% Cu), 83 (75% Cu), 86 (90% Cu), 92 (87% Cu), 94 (84% Cu), 97 (95% Cu), 99 (80% Cu), 99 (76% Cu), 100 (66% Cu), 101 (79% Cu), 102 (53% Cu), 107 (86% Cu), 109 (90% Cu), 114 (75% Cu), 115 (69% Cu), 119 (68% Cu), 122 (87% Cu), 187 (71% S), 187 (79% S), 187 (77% S), 190 (83% S), 197 (72% S), 206 (75% S), 207 (92% S), 213 (79% S), 218 (89% S), 224 (82% S), 227 (80% S), 228 (86% S), 230 (87% S), 230 (82% S), 232 (83% S), 232 (84% S), 236 (89% S), 241 (91% S), 245 (92% S), 245 (89% S), 246 (93% S), 252 (95% S), 252 (93% S), 253 (92% S), 261 (90% S), 267 (94% S), 267 (96% S), 277 (91% S), 281 (98% S), 285 (97% S), 289 (97% S), 294 (97% S), 345 (56% S), 345 (56% S), 346 (56% S), 347 (57% S). In a polar crystal these are the transverse frequencies.", "Each element's frequency in cm⁻¹, if one of its atoms moved in every primitive cell, all in step, with the other atoms held, as a root mean square over sites and directions: Bi 84, Cu 126 and S 231. The root mean square of all the frequencies at Γ, with the three acoustic ones as zero, is 175 cm⁻¹."]}, "run_times": {"this_calculation": ["VASP, vdW-DF2 forces in one displaced cell for Γ phonons, 42 runs (28 atoms, 36 k-points): 8.9 to 18 min each on 16 vCPUs, summing to 8.8 h."]}}